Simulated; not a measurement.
{"formula": "Cr3RuN", "space_group": "Pm-3m", "property": "a calculation that gave no result", "of": {"calculation": "magnetocrystalline anisotropy", "settings": {"functional": "r2SCAN", "self-consistent": false}}, "method": {"name": "magnetocrystalline anisotropy, for the crystal as relaxed in r²SCAN", "program": "dft"}, "notes": ["The remaining notes are on the crystal's structure and ground state.", "r²SCAN can give a metal moments that are too large, or that the real one lacks, and can choose the wrong order.", "r²SCAN puts the magnetic metals Cr, Fe and Co too low in energy beside many of their compounds, so this crystal's energy above the hull may be too high."], "caution": "The crystal's structure or ground state is in some doubt; see the notes after the results.", "structure": {"cell": {"a": 3.892}, "sites": [["Cr", "3c", 0, 0.5, 0.5], ["Ru", "1a", 0, 0, 0], ["N", "1b", 0.5, 0.5, 0.5]], "relaxed_in": "r²SCAN", "starting_structure": "a calculated one from the Alexandria database"}, "ground_state": {"method": "r²SCAN", "program": "dft", "energy_above_hull_meV_per_atom": 192, "magnetic_order": "antiferromagnetic"}, "notes_on_the_results": {"notes": ["The anisotropy is not settled, since the spins' response to spin–orbit coupling comes out unstable. An unstable response may be the method's fault, or the calculated collinear order may be no minimum.", "The remaining notes are on the crystal's structure and ground state.", "In its magnetic order, a distortion strains the crystal by up to 1.1%, which is averaged out in the structure that is given."]}, "run_times": {"this_calculation": ["r²SCAN single point with force-theorem magnetic anisotropy, stopped by an error, 3 runs (10 atoms, 7×7×7 k-mesh, spin-polarised): 17 to 31 s each on 16 vCPUs, summing to 72 s."]}}